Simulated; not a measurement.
{"formula": "KGaSnSe4", "space_group": "I222", "property": "the band gap in LAK, TASK, mTASK or HLE17, semilocal stand-ins for a hybrid", "method": {"name": "a meta-GGA made for gaps, starting from the crystal as relaxed in r²SCAN+rVV10", "program": "VASP 6.6.1", "settings": {"functional": "LAK"}, "run_in": "LAK", "in_general": "Each meta-GGA is self-consistent on the ground state's structure and magnetic order, without spin–orbit coupling. In our tests against measured gaps, mean errors for s–p semiconductors and wide-gap insulators were: TASK +0.1 and −0.5 eV, mTASK +0.4 and +0.5, LAK −0.2 and −2.4, HLE17 −0.3 and −1.7, and r²SCAN −0.6 and −2.5. All were low for oxides with empty d shells, and TASK averaged −0.7 in oxides and fluorides. VASP gives the levels, and our own scripts find the band edges. Any check in GPAW calls Libxc through a wrapper of our own for LAK and HLE17, and makes some of its PAW files afresh.", "caveats": ["The real crystal is tetragonal, of the TlSe type, with Ga and Sn mixed on one site and half its K sites empty. This is an ordered model of it, in I222."]}, "values": {"band_gap_in_LAK_in_eV": 2.3, "excess_of_the_least_direct_gap_over_the_band_gap_in_LAK_in_eV": 0}, "structure": {"cell": {"a": 6.434, "b": 8.118, "c": 8.126}, "sites": [["K", "2a", 0, 0, 0], ["Ga", "2c", 0, 0, 0.5], ["Sn", "2d", 0, 0.5, 0], ["Se", "8k", 0.2368, 0.1676, 0.662]], "relaxed_in": "r²SCAN+rVV10", "starting_structure": "a guess, made by ordering the partly filled sites of an entry of the Crystallography Open Database"}, "notes_on_the_results": {"notes": ["Band gap in LAK, by VASP, on the structure that r²SCAN+rVV10 gave: 2.30 eV, direct, at the zone-boundary point k = (0, 0, 1). Here k is in the reciprocal axes of the conventional cell.", "Band gap in r²SCAN+rVV10 itself, by our DFT code in the ground state: 1.98 eV, direct, at the zone-boundary point k = (0, 0, 1)."]}, "run_times": {"this_calculation": ["VASP, LAK ground state and band-edge search (7 atoms, 45 k-points): 2.5 min on 16 vCPUs (AMD EPYC)."]}}